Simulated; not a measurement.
{"title": "The resistivity that dilute W adds to Ta", "method": "Plane-wave PAW DFT in our DFT code, at 570 eV with a Fermi–Dirac smearing of 0.1 eV. In a small cell of 64 sites, r²SCAN relaxed each defect from one or more shaken starts with no symmetry, and the lowest end was searched for lower electronic and magnetic states in each functional but LAK, which is run without spin, and only where r²SCAN finds no moment. A moment that gains under 0.01 eV is dropped. That form, and up to two within 0.2 eV of it, were then relaxed with their symmetry held in a large cell of 216 sites at the crystal's own lattice, which chose between them. The resistivity is that of a lone defect in the infinite metal, to all orders in the large cell's self-consistent potential (on 4×4×4 k-points), and is averaged over its equivalent sites and orientations. One at.% is one defect for each 100 of the crystal's atoms. PBEsol, RPBE and LAK take the same structure, scaled to their own volume of the crystal. It's the cold, dilute limit, with no phonons, clusters or Kondo effect, and with no spin–orbit coupling unless that is named.", "our tests": "In our r²SCAN tests on about ten symmetric defects in six good metals, a denser mesh or a smearing of 0.04 eV changed the resistivity by at most 2%, and a cell of half the size by at most 4% (or 5% for one very weak scatterer). On 28 impurities' places, about twice as many fresh starts of the same kinds found nothing lower by more than about 0.01 eV, but other kinds of start often did. The functionals' spread is no bound on the error. Where H, B, C, N, O, F, P, S, Cl or Ar stands for a host atom, it was also searched from farther off that site. That found a lower form or pair at about one site in five, as their records say. Other guests had that search only in a few roomy hosts. About 600 of the searched sites also had a wider search in VASP, which led to a still lower form or pair at about 4% of them, so some of the rest probably have one too.", "lab check": "This method passed its lab check on elemental metals. The main method differed from the measured residual resistivities of 67 solutes and vacancies, in 12 elemental metals, by 30% on average, where our limit for passing is 35%. The 6 vacancies were off by a factor of 1.6 on average (5 too high), and the 12 solutes in cobalt by a factor of 1.6 on average (11 too low). The worst was a magnetic solute, too low by a factor of 4.9 in r²SCAN, but within a quarter in three other functionals. The main method differed from 6 less certain values, among them Ru's only two, by a factor of 2.3 on average. We found no measurement for Rh, Ir or a compound.", "host": {"formula": "Ta", "structure": "bcc", "space group": "Im-3m (229)", "a, b and c in r²SCAN, Å": [3.305, 3.305, 3.305]}, "defects": [{"defect": "W on the Ta site", "the added resistivity in the dilute limit, in µΩ·cm per at.%, as a mean over directions": {"r²SCAN": 0.582, "PBEsol": 0.522, "RPBE": 0.57, "LAK": 0.714}, "the methods' range, as % of their mean": 32, "that resistivity from the small cell, in r²SCAN": {"relaxed": 0.61, "with the host's atoms left on their sites": 0.251, "relaxed, with spin–orbit coupling": 0.652}, "the relaxed defect, in r²SCAN": {"nearest atoms' distances from it, Å (and those of their sites in the perfect crystal)": ["8 Ta at 2.81 (2.86)", "6 Ta at 3.33 (3.31)"], "largest move of a host atom, Å": 0.05, "swelling of the crystal at a fixed number of sites, Å³, from the stress": -2.6, "Bader charge, e": -0.93}, "search": {"starts": 1}}], "series": ["The resistivity of W in place of an atom in conductors for wiring", "The resistivity of foreign atoms on the Ta site of Ta"], "structures, in r²SCAN": {"crystal": {"primitive vectors, Å": [[-1.6527, 1.6527, 1.6527], [1.6527, -1.6527, 1.6527], [1.6527, 1.6527, -1.6527]], "atoms, Å": ["Ta 0 0 0"], "supercell, in primitive vectors": [[6, 0, 0], [0, 6, 0], [0, 0, 6]]}, "W on the Ta site": {"place in the crystal, Å": [0.0, 0.0, 0.0], "nearest atoms, from there": ["W 0 0 0", "Ta 1.624 1.624 -1.624", "Ta -1.624 -1.624 1.624", "Ta 1.624 -1.624 1.624", "Ta -1.624 1.624 -1.624", "Ta -1.624 1.624 1.624", "Ta 1.624 1.624 1.624", "Ta 1.624 -1.624 -1.624", "Ta -1.624 -1.624 -1.624", "Ta 3.326 0 0", "Ta -3.326 0 0", "Ta 0 3.326 0", "Ta 0 0 3.326", "Ta 0 -3.326 0", "Ta 0 0 -3.326", "Ta 0 -3.299 3.299", "Ta 0 3.299 -3.299", "Ta -3.299 0 3.299", "Ta 3.299 3.299 0", "Ta 3.299 0 3.299", "Ta -3.299 3.299 0", "Ta 0 3.299 3.299", "Ta 0 -3.299 -3.299", "Ta 3.299 0 -3.299", "Ta 3.299 -3.299 0", "Ta -3.299 0 -3.299", "Ta -3.299 -3.299 0"]}}, "run_times": ["r²SCAN relaxation of the perfect crystal in our DFT code (1 atoms): 8 s on 8 vCPUs (AMD EPYC).", "r²SCAN relaxations from several starts, without symmetry, in our DFT code (64 atoms): 2,298 s on 16 vCPUs (AMD EPYC 9755).", "r²SCAN search for lower electronic states in our DFT code (64 atoms): 2,457 s on 16 vCPUs (Intel Xeon).", "PBEsol stresses of the perfect crystal, for its volume, in our DFT code (1 atoms): 8 s on 8 vCPUs (AMD EPYC).", "PBEsol search for lower electronic states in our DFT code (64 atoms): 530 s on 16 vCPUs (Intel Xeon 6975P-C).", "RPBE stresses of the perfect crystal, for its volume, in our DFT code (1 atoms): 8 s on 8 vCPUs (AMD EPYC).", "RPBE search for lower electronic states in our DFT code (64 atoms): 720 s on 16 vCPUs (Intel Xeon 6975P-C).", "r²SCAN relaxation in our DFT code (216 atoms): 484 s on 16 vCPUs (Intel Xeon 6975P-C).", "r²SCAN residual resistivity in our DFT code, in which at least one calculation stopped for want of memory: 1,100 s on 16 vCPUs (Intel Xeon 6975P-C).", "r²SCAN residual resistivity in our DFT code (216 atoms): 38 s on one H100.", "PBEsol residual resistivity in our DFT code, in which at least one calculation stopped for want of memory: 526 s on 16 vCPUs (Intel Xeon 6975P-C).", "PBEsol residual resistivity in our DFT code (216 atoms): 26 s on one H100.", "RPBE residual resistivity in our DFT code, in which at least one calculation stopped for want of memory: 896 s on 16 vCPUs (AMD EPYC 9755).", "RPBE residual resistivity in our DFT code (216 atoms): 35 s on one H100.", "LAK stresses of the perfect crystal, for its volume, in our DFT code (1 atoms): 8 s on 8 vCPUs (AMD EPYC).", "LAK residual resistivity in our DFT code, in which at least one calculation stopped for want of memory: 273 s on 16 vCPUs (Intel Xeon 6975P-C).", "LAK residual resistivity in our DFT code (216 atoms): 36 s on one H100.", "r²SCAN residual resistivity in our DFT code, 2 runs (64 atoms): 83 to 200 s each on 16 vCPUs (AMD EPYC 9R45, Intel Xeon).", "r²SCAN+SOC residual resistivity in our DFT code, in which at least one calculation stopped for want of memory: 466 s on 16 vCPUs (AMD EPYC).", "r²SCAN+SOC residual resistivity in our DFT code (64 atoms): 32 s on one H100.", "r²SCAN single point on the perfect supercell in our DFT code, 2 runs (64 to 216 atoms): 75 to 311 s each on 16 vCPUs (Intel Xeon, Intel Xeon 6975P-C).", "PBEsol single point on the perfect supercell in our DFT code (216 atoms): 241 s on 16 vCPUs (Intel Xeon 6975P-C).", "RPBE single point on the perfect supercell in our DFT code (216 atoms): 141 s on 16 vCPUs (AMD EPYC).", "r²SCAN stresses of the perfect crystal, for its volume, in our DFT code (1 atoms): 9 s on 8 vCPUs (AMD EPYC)."]}